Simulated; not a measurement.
{"formula": "AgGaSnS4", "space_group": "I-4", "property": "electric field gradients and quadrupole couplings", "method": {"name": "r²SCAN+rVV10", "program": "dft", "known_error": "In our tests on 74 crystals, 83 quadrupole couplings of various elements lay typically 10% from the measured ones, and within 25% four times in five, though small ones can be far off."}, "notes": ["The gradients are for atoms at rest. Vzz is the tensor's principal value of largest size. A coupling is the size of eQVzz/h, for the isotope's tabulated quadrupole moment Q (Stone, IAEA, INDC(NDS)-0833, 2021).", "Spin–orbit coupling is left out, which can move the gradients at and beside Sn. In our tests it moved some heavy elements' by next to nothing, and Bi's in Bi₂Se₃ by over half.", "The remaining notes are on the crystal's structure and ground state.", "r²SCAN+rVV10 puts Cu's and Ag's filled d levels too high, so such a compound's gap is typically 0.6 to 1.1 eV too narrow, and can close."], "caution": "Some of these results are doubtful; see the notes after them.", "structure": {"cell": {"a": 5.702, "c": 10.171}, "sites": [["Ag", "2a", 0, 0, 0], ["Ga", "2c", 0, 0.5, 0.25], ["Sn", "2b", 0, 0, 0.5], ["S", "8g", 0.2381, 0.2434, 0.3591]], "relaxed_in": "r²SCAN+rVV10", "starting_structure": "a calculated one, made by putting other elements into a structure from the Materials Project or the Crystallography Open Database and relaxing it with the learned potential PET-OMat"}, "values": {"sites": {"Ag": {"Vzz_1e21_V_per_m2": 3.34, "asymmetry": 0.0}, "Ga": {"Vzz_1e21_V_per_m2": 2.29, "asymmetry": 0.0, "Vzz_axis": "along c", "isotope": "69Ga", "quadrupole_coupling_size_MHz": 9.47, "highest_NQR_line_MHz": 4.73}, "Sn": {"Vzz_1e21_V_per_m2": -1.84, "asymmetry": 0.0}, "S": {"Vzz_1e21_V_per_m2": -11.5, "asymmetry": 0.94, "isotope": "33S", "quadrupole_coupling_size_MHz": 19.3, "highest_NQR_line_MHz": 11.0}}}, "ground_state": {"method": "r²SCAN+rVV10", "program": "dft", "energy_above_hull_meV_per_atom": 37, "magnetic_order": "none"}, "notes_on_the_results": {"notes": ["By Löwdin's projections, Ga's p orbital along the axis of Vzz holds 0.57 electrons, and the two across it 0.58 each on average. These counts move charge from anions to cations, so they compare only between sites with like neighbours, and to about 0.03 electron. In our tests an imbalance of under 0.2 electron followed the gradient poorly.", "Where the asymmetry is near 1, Vzz's sign and axis say little."]}, "run_times": {"this_property": ["r²SCAN+rVV10 single point with electric field gradients (7 atoms, 245 k-points): 22 s on 4 vCPUs (AMD EPYC).", "r²SCAN+rVV10 single point (7 atoms, 245 k-points): 25 s on 4 vCPUs (AMD EPYC).", "Together these used 3.1 vCPU-minutes."]}}